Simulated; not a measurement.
{"material": "amorphous Al₀.₈Ga₀.₂O₁.₅ on monolayer MoSe₂", "family": "amorphous insulators on monolayer channels", "design": {"channel": "MoSe2", "host": "Al", "guest": "Ga", "share": 0.2, "nitrogen": 0}, "what": "one periodic stack of amorphous Al₀.₈Ga₀.₂O₁.₅ and monolayer MoSe₂, with two interfaces", "formula": "Al48Ga12Mo12H8O94Se24", "method": "A stack is periodic, with one perfect trigonal prismatic sheet of 12 formula units between the two faces of a film of the insulator. The film was melted and quenched alone by the learned potential PET-MAD, with every mass set to 25 u, and four hydrogens on each face, which extra anions balance (two H₂O in an oxide). Restraints kept it within 21 Å, the anions apart, and each hydrogen on an anion near its face. That potential, with D3's dispersion, laid the sheet on the film and set the stack's height. Then r²SCAN+rVV10 relaxed its atoms for up to about eight steps at Γ, and r²SCAN at one other k-point lined up the sheet and the film's middle by the potentials at their atoms. The insulator's edges are medians over 6 cells of the glass alone, which PET-MAD quenched and r²SCAN relaxed. They are from PBE0 with 1/ε∞ of exact exchange, in one snapshot of PET-MAD's zero-point and 300 K vibrations. The sheet is cut from the 2H crystal, as r²SCAN+rVV10 relaxes that. Its edges are the free sheet's in HSE06, each moved as spin–orbit coupling moves r²SCAN's. The code is our DFT code, but for the crystal, the spin–orbit shifts and the glass's ε∞, which are VASP's.", "check_against_measurements": {"summary": "This method failed its check, against 20 barriers for holes by photoemission on MoS₂ and WS₂ of one or more layers. A change of insulator was 1.31 eV off (root mean square), where 0.5 was allowed and predicting no change gives 1.28. The values were 1.0 eV off, and the worst, one each of TiO₂ and ZnO, 2.5 eV. Three changes of channel on silica were 0.95 eV off, against 0.57. Six conduction edges by internal photoemission were from 0.4 eV too low to 1.4 eV too high. These figures are from before hydrogen was tethered to the anions in the melt. The channel's gap, which the barrier for electrons subtracts, is unchecked, as are the density, the permittivity and the bonds.", "properties": {}}, "caveats": ["The barriers rest on the dipoles of the film's faces, which the potential and the assumed amount of hydrogen set, and the standard errors leave that out. The potential feels no long-range field, and nothing keeps a film unpolarised. So a stack's barriers are for the film's middle, between faces whose own can differ by 2 eV. An insulator that is grown on a sheet may meet it quite differently, and its screening of the sheet's gap isn't included.", "A stack has a gap if r²SCAN gives it over 0.3 eV at its one k-point. The others are averaged in, and the mean is unsound if they are the majority.", "By our own rule, a cell is partly crystallised if its cations' strongest Bragg peak is over half a perfect crystal's. Glassy ones have 0.15 to 0.4 of it, and some lie between.", "The hybrid's gaps of these glasses can miss those of real films by about 2 eV either way. Silica's is 9.9 eV against a measured 8.9 (Afanas'ev and Stesmans, 2000).", "The quick quench leaves defects in some films, such as molecules of water, or silicon with under four anions."], "this_stack": {"electron_barrier_ev": 0.892, "hole_barrier_ev": 3.91, "r2scan_gap_at_one_k_point_ev": 1.821}, "mean_of_all_stacks": {"electron_barrier_ev": 1.09, "hole_barrier_ev": 3.712, "percent_with_a_gap": 100.0}, "partly_crystallised": false, "strongest_bragg_peak_of_the_cations": 0.15, "closest_pair_across_without_hydrogen": {"atoms": "Se–O", "angstrom": 2.84}, "hydrogens_on_no_anion": 0, "oxygens_with_two_or_more_hydrogens": 1, "quench_ps": 14.4, "structure_from_learned_potential": {"lattice_angstrom": [[11.46, 0.0, 0.0], [-5.73, 9.924, 0.0], [0.0, 0.0, 25.365]], "sites_fractional": [["Mo", 0.1784, 0.6661, 0.074], ["Se", 0.8446, 0.3329, 0.0084], ["Se", 0.8452, 0.3319, 0.1384], ["Mo", 0.3454, 0.9997, 0.0732], ["Se", 0.0118, 0.6659, 0.0089], ["Se", 0.0114, 0.6663, 0.1393], ["Mo", 0.1817, 0.1663, 0.0714], ["Se", 0.8458, 0.8319, 0.0092], ["Se", 0.8463, 0.8341, 0.1397], ["Mo", 0.3443, 0.4985, 0.0746], ["Se", 0.012, 0.1659, 0.007], ["Se", 0.0174, 0.1665, 0.1356], ["Mo", 0.5117, 0.8325, 0.0743], ["Se", 0.1794, 0.5001, 0.0084], ["Se", 0.1769, 0.4985, 0.1391], ["Mo", 0.5123, 0.3333, 0.0734], ["Se", 0.1786, 0.997, 0.0073], ["Se", 0.1799, 0.0015, 0.1383], ["Mo", 0.6787, 0.6661, 0.0748], ["Se", 0.3478, 0.3359, 0.0076], ["Se", 0.3446, 0.3309, 0.1383], ["Mo", 0.8463, 0.9992, 0.0734], ["Se", 0.5102, 0.6646, 0.0107], ["Se", 0.5115, 0.6659, 0.1401], ["Mo", 0.678, 0.1654, 0.0736], ["Se", 0.3455, 0.832, 0.0085], ["Se", 0.3451, 0.8338, 0.139], ["Mo", 0.8448, 0.4996, 0.074], ["Se", 0.5122, 0.1663, 0.0081], ["Se", 0.5116, 0.1662, 0.1386], ["Mo", 0.0128, 0.8333, 0.0741], ["Se", 0.6792, 0.5013, 0.0088], ["Se", 0.6778, 0.4987, 0.1395], ["Mo", 0.0126, 0.3328, 0.0729], ["Se", 0.6783, 0.9982, 0.0084], ["Se", 0.6798, 0.9997, 0.1388], ["O", 0.8299, 0.7895, 0.8498], ["Al", 0.5911, 0.1952, 0.5372], ["Al", 0.6389, 0.5432, 0.386], ["Al", 0.3568, 0.2063, 0.7397], ["Al", 0.366, 0.0514, 0.3518], ["Al", 0.454, 0.1287, 0.6516], ["O", 0.0443, 0.8116, 0.7948], ["Al", 0.8114, 0.771, 0.3006], ["O", 0.3213, 0.7617, 0.5608], ["O", 0.5811, 0.2364, 0.6076], ["Al", 0.5576, 0.5061, 0.2866], ["Al", 0.6021, 0.2781, 0.3393], ["O", 0.3258, 0.1762, 0.5632], ["Al", 0.5667, 0.1456, 0.7739], ["O", 0.1125, 0.6788, 0.6176], ["Ga", 0.9425, 0.151, 0.6622], ["Al", 0.8086, 0.9264, 0.7292], ["O", 0.1977, 0.0268, 0.3714], ["O", 0.6954, 0.8736, 0.7876], ["O", 0.0862, 0.046, 0.5094], ["O", 0.2366, 0.3151, 0.3718], ["O", 0.4882, 0.841, 0.4707], ["O", 0.1303, 0.5898, 0.4665], ["Ga", 0.1401, 0.2493, 0.8174], ["Al", 0.5724, 0.922, 0.8102], ["Al", 0.4689, 0.9056, 0.531], ["Al", 0.2461, 0.4596, 0.5568], ["O", 0.587, 0.3095, 0.4923], ["O", 0.3709, 0.2217, 0.6702], ["O", 0.8933, 0.1469, 0.2292], ["O", 0.0019, 0.3493, 0.6736], ["Al", 0.4723, 0.6867, 0.3629], ["O", 0.228, 0.7925, 0.7064], ["O", 0.6916, 0.5144, 0.5634], ["O", 0.2113, 0.3959, 0.4825], ["O", 0.7834, 0.7066, 0.3686], ["O", 0.6612, 0.0885, 0.522], ["O", 0.295, 0.2967, 0.7741], ["O", 0.4251, 0.761, 0.66], ["O", 0.96, 0.0339, 0.407], ["O", 0.5027, 0.4418, 0.4272], ["Al", 0.9423, 0.1012, 0.2855], ["Al", 0.7621, 0.471, 0.5038], ["Al", 0.4996, 0.6878, 0.4826], ["O", 0.9737, 0.979, 0.7588], ["O", 0.4334, 0.8043, 0.7671], ["O", 0.8707, 0.9577, 0.6593], ["Al", 0.0816, 0.9188, 0.7388], ["Ga", 0.3992, 0.4823, 0.7918], ["Ga", 0.3502, 0.919, 0.7511], ["Ga", 0.1856, 0.4129, 0.6761], ["O", 0.2984, 0.52, 0.6251], ["O", 0.7854, 0.5721, 0.79], ["O", 0.7356, 0.737, 0.725], ["Al", 0.4684, 0.2807, 0.4457], ["Ga", 0.8186, 0.1631, 0.4744], ["O", 0.8477, 0.4262, 0.6299], ["O", 0.0836, 0.1011, 0.857], ["O", 0.2432, 0.4432, 0.8321], ["O", 0.4984, 0.0744, 0.7101], ["Al", 0.9054, 0.4196, 0.6912], ["Al", 0.5556, 0.9379, 0.4129], ["O", 0.9088, 0.171, 0.3415], ["O", 0.2608, 0.9055, 0.3076], ["O", 0.0975, 0.4856, 0.5544], ["O", 0.6885, 0.6517, 0.2589], ["O", 0.5192, 0.5745, 0.3418], ["Al", 0.2184, 0.2057, 0.5185], ["O", 0.051, 0.7359, 0.386], ["Ga", 0.9072, 0.3329, 0.5774], ["O", 0.958, 0.2607, 0.5205], ["O", 0.0471, 0.5606, 0.8189], ["O", 0.4608, 0.5698, 0.722], ["Al", 0.3849, 0.6769, 0.7207], ["O", 0.2797, 0.6657, 0.3562], ["O", 0.8212, 0.9348, 0.308], ["O", 0.8346, 0.1497, 0.6071], ["O", 0.5516, 0.8797, 0.8771], ["O", 0.5774, 0.8708, 0.5751], ["Ga", 0.1213, 0.6218, 0.3982], ["O", 0.8194, 0.997, 0.5053], ["O", 0.4689, 0.7695, 0.2965], ["O", 0.5567, 0.5797, 0.8229], ["O", 0.1271, 0.0168, 0.6138], ["Ga", 0.6903, 0.43, 0.7473], ["O", 0.8336, 0.0965, 0.7223], ["O", 0.9798, 0.8235, 0.2914], ["O", 0.4652, 0.1641, 0.2963], ["O", 0.4394, 0.9431, 0.3684], ["O", 0.1352, 0.229, 0.6722], ["Al", 0.9785, 0.7773, 0.5258], ["Al", 0.9629, 0.6322, 0.7898], ["O", 0.9253, 0.813, 0.4663], ["Ga", 0.1632, 0.5335, 0.2998], ["O", 0.6522, 0.7058, 0.5025], ["O", 0.6198, 0.8431, 0.3816], ["Al", 0.2683, 0.0012, 0.5616], ["Al", 0.1056, 0.8677, 0.3349], ["O", 0.4826, 0.1912, 0.3929], ["Al", 0.9661, 0.8967, 0.6296], ["O", 0.7689, 0.5372, 0.4373], ["Al", 0.7047, 0.7113, 0.7965], ["Al", 0.3304, 0.4119, 0.4301], ["O", 0.0269, 0.4805, 0.3483], ["O", 0.4073, 0.598, 0.5392], ["O", 0.875, 0.7881, 0.5768], ["Al", 0.3445, 0.8144, 0.3136], ["O", 0.5289, 0.2803, 0.7682], ["O", 0.9416, 0.609, 0.5218], ["Al", 0.4588, 0.6929, 0.6007], ["O", 0.7225, 0.072, 0.4155], ["Al", 0.1256, 0.6604, 0.5425], ["O", 0.4049, 0.3595, 0.271], ["O", 0.0052, 0.8184, 0.6825], ["Al", 0.2344, 0.1934, 0.6221], ["O", 0.7818, 0.3218, 0.74], ["O", 0.6897, 0.1129, 0.8022], ["Al", 0.9422, 0.9752, 0.4736], ["Ga", 0.2991, 0.8016, 0.632], ["O", 0.4262, 0.0345, 0.5269], ["O", 0.1849, 0.4099, 0.27], ["O", 0.6531, 0.7446, 0.9114], ["O", 0.2207, 0.5307, 0.7353], ["O", 0.0088, 0.2975, 0.7925], ["Al", 0.8404, 0.209, 0.7689], ["Al", 0.066, 0.7074, 0.6778], ["O", 0.2196, 0.6904, 0.2607], ["Al", 0.7992, 0.9994, 0.3712], ["O", 0.409, 0.5997, 0.4257], ["Al", 0.1238, 0.1321, 0.3734], ["Al", 0.6918, 0.4136, 0.6157], ["Ga", 0.9861, 0.9348, 0.8297], ["Al", 0.0624, 0.4105, 0.4818], ["O", 0.3397, 0.9764, 0.6224], ["Al", 0.7376, 0.0136, 0.5617], ["O", 0.6344, 0.441, 0.3315], ["Al", 0.8921, 0.6982, 0.4154], ["O", 0.7446, 0.2744, 0.3401], ["O", 0.598, 0.6621, 0.6205], ["O", 0.111, 0.145, 0.3011], ["O", 0.202, 0.2934, 0.5738], ["O", 0.9305, 0.3264, 0.4326], ["Al", 0.6952, 0.6704, 0.5626], ["Al", 0.2506, 0.3191, 0.2988], ["Al", 0.8947, 0.309, 0.3643], ["O", 0.2525, 0.0314, 0.7472], ["O", 0.1496, 0.8393, 0.5358], ["O", 0.656, 0.4778, 0.6791], ["O", 0.777, 0.3411, 0.5373], ["Al", 0.1273, 0.479, 0.7975], ["O", 0.4457, 0.0058, 0.8101], ["O", 0.3031, 0.2425, 0.4584], ["O", 0.9682, 0.5776, 0.7209], ["Al", 0.6117, 0.6109, 0.6846], ["H", 0.5569, 0.8211, 0.2809], ["H", 0.43, 0.2172, 0.2784], ["H", 0.1537, 0.7113, 0.2469], ["H", 0.9349, 0.2424, 0.2242], ["H", 0.5931, 0.658, 0.8949], ["H", 0.7634, 0.7842, 0.8817], ["H", 0.4881, 0.8948, 0.8962], ["H", 0.6108, 0.8017, 0.9013]]}, "structure_after_r2scan": {"lattice_angstrom": [[11.46, 0.0, 0.0], [-5.73, 9.924, 0.0], [0.0, 0.0, 25.365]], "sites_fractional": [["Mo", 0.1917, 0.6198, 0.072], ["Se", 0.8576, 0.2868, 0.0063], ["Se", 0.8582, 0.2893, 0.1363], ["Mo", 0.3583, 0.9532, 0.0716], ["Se", 0.0254, 0.6206, 0.0063], ["Se", 0.025, 0.6205, 0.1375], ["Mo", 0.193, 0.1193, 0.0705], ["Se", 0.858, 0.786, 0.0069], ["Se", 0.8587, 0.7872, 0.1381], ["Mo", 0.3563, 0.4515, 0.0729], ["Se", 0.0247, 0.1195, 0.0058], ["Se", 0.0288, 0.1198, 0.1359], ["Mo", 0.5253, 0.7867, 0.0724], ["Se", 0.1918, 0.4532, 0.0065], ["Se", 0.19, 0.4527, 0.1379], ["Mo", 0.5252, 0.287, 0.0719], ["Se", 0.1915, 0.9517, 0.0056], ["Se", 0.1921, 0.9538, 0.1372], ["Mo", 0.6912, 0.6199, 0.0728], ["Se", 0.3593, 0.2879, 0.006], ["Se", 0.3571, 0.2841, 0.1375], ["Mo", 0.8586, 0.9533, 0.072], ["Se", 0.5219, 0.6168, 0.0084], ["Se", 0.5238, 0.6191, 0.1385], ["Mo", 0.6913, 0.1199, 0.0723], ["Se", 0.359, 0.7862, 0.0065], ["Se", 0.3586, 0.7873, 0.1374], ["Mo", 0.8579, 0.4547, 0.0716], ["Se", 0.5254, 0.1202, 0.0064], ["Se", 0.5243, 0.1197, 0.1376], ["Mo", 0.0251, 0.7871, 0.072], ["Se", 0.6912, 0.4545, 0.0064], ["Se", 0.6911, 0.4532, 0.138], ["Mo", 0.0251, 0.2866, 0.0716], ["Se", 0.6918, 0.9541, 0.0073], ["Se", 0.6925, 0.9536, 0.138], ["O", 0.8277, 0.8024, 0.85], ["Al", 0.5893, 0.2064, 0.5375], ["Al", 0.6339, 0.5526, 0.3858], ["Al", 0.3537, 0.2178, 0.7401], ["Al", 0.3627, 0.0589, 0.3525], ["Al", 0.4513, 0.1397, 0.6518], ["O", 0.0429, 0.8235, 0.7949], ["Al", 0.8082, 0.7797, 0.3011], ["O", 0.3187, 0.7729, 0.5611], ["O", 0.5784, 0.2477, 0.6079], ["Al", 0.5522, 0.5154, 0.2865], ["Al", 0.5979, 0.2877, 0.3398], ["O", 0.3212, 0.1872, 0.5635], ["Al", 0.5632, 0.1558, 0.7743], ["O", 0.1089, 0.6892, 0.6178], ["Ga", 0.9393, 0.162, 0.6629], ["Al", 0.8047, 0.9372, 0.7298], ["O", 0.1956, 0.0349, 0.3729], ["O", 0.6907, 0.8838, 0.7874], ["O", 0.0816, 0.0579, 0.5101], ["O", 0.2332, 0.3248, 0.3725], ["O", 0.486, 0.8512, 0.4714], ["O", 0.1275, 0.599, 0.4668], ["Ga", 0.1391, 0.2626, 0.8176], ["Al", 0.5678, 0.932, 0.81], ["Al", 0.467, 0.9171, 0.5315], ["Al", 0.2433, 0.4708, 0.5577], ["O", 0.5833, 0.3205, 0.4932], ["O", 0.3684, 0.2326, 0.6705], ["O", 0.9048, 0.1541, 0.227], ["O", 0.9995, 0.3606, 0.6739], ["Al", 0.4677, 0.6957, 0.3627], ["O", 0.2236, 0.8042, 0.7064], ["O", 0.6892, 0.5255, 0.5642], ["O", 0.2092, 0.4043, 0.4836], ["O", 0.7794, 0.7153, 0.3694], ["O", 0.6588, 0.0991, 0.5227], ["O", 0.2928, 0.3098, 0.7735], ["O", 0.4211, 0.7722, 0.6601], ["O", 0.9572, 0.0447, 0.4076], ["O", 0.4998, 0.4513, 0.4279], ["Al", 0.9418, 0.1084, 0.2856], ["Al", 0.7592, 0.4814, 0.5042], ["Al", 0.4958, 0.6972, 0.4826], ["O", 0.9693, 0.9889, 0.7592], ["O", 0.4292, 0.8148, 0.7669], ["O", 0.8656, 0.9682, 0.6594], ["Al", 0.0779, 0.9302, 0.739], ["Ga", 0.3976, 0.4943, 0.7924], ["Ga", 0.3455, 0.9297, 0.7514], ["Ga", 0.1832, 0.4233, 0.6768], ["O", 0.2952, 0.5318, 0.6259], ["O", 0.7835, 0.585, 0.7903], ["O", 0.7335, 0.748, 0.7253], ["Al", 0.4646, 0.2896, 0.4463], ["Ga", 0.8168, 0.1727, 0.4746], ["O", 0.8436, 0.4363, 0.6307], ["O", 0.0856, 0.1138, 0.8558], ["O", 0.2418, 0.4554, 0.8321], ["O", 0.4951, 0.0859, 0.7103], ["Al", 0.9028, 0.4307, 0.6918], ["Al", 0.5528, 0.9471, 0.4131], ["O", 0.9032, 0.179, 0.3403], ["O", 0.2577, 0.9142, 0.3082], ["O", 0.0947, 0.4965, 0.5549], ["O", 0.6841, 0.6615, 0.2602], ["O", 0.5139, 0.5827, 0.3424], ["Al", 0.2139, 0.2184, 0.5188], ["O", 0.0477, 0.7445, 0.3866], ["Ga", 0.9055, 0.3449, 0.5777], ["O", 0.9554, 0.2717, 0.5211], ["O", 0.0448, 0.5726, 0.8192], ["O", 0.458, 0.5816, 0.7222], ["Al", 0.381, 0.6876, 0.7207], ["O", 0.2764, 0.6745, 0.356], ["O", 0.8188, 0.9431, 0.3088], ["O", 0.8312, 0.1613, 0.6079], ["O", 0.5454, 0.8866, 0.8765], ["O", 0.5743, 0.8823, 0.576], ["Ga", 0.1189, 0.6307, 0.3981], ["O", 0.8167, 0.0075, 0.5062], ["O", 0.4652, 0.7777, 0.2965], ["O", 0.5556, 0.5899, 0.8227], ["O", 0.1232, 0.0275, 0.6148], ["Ga", 0.6871, 0.4416, 0.7485], ["O", 0.8312, 0.1083, 0.7231], ["O", 0.9762, 0.8313, 0.2926], ["O", 0.4624, 0.1715, 0.2971], ["O", 0.436, 0.9511, 0.3688], ["O", 0.1322, 0.2392, 0.6732], ["Al", 0.9762, 0.7883, 0.5261], ["Al", 0.9608, 0.6442, 0.7903], ["O", 0.9225, 0.8229, 0.4666], ["Ga", 0.1575, 0.5412, 0.2991], ["O", 0.6483, 0.7157, 0.5031], ["O", 0.6159, 0.8515, 0.3821], ["Al", 0.2659, 0.013, 0.5614], ["Al", 0.1029, 0.8767, 0.3354], ["O", 0.4791, 0.2, 0.3936], ["Al", 0.962, 0.9077, 0.63], ["O", 0.7662, 0.546, 0.438], ["Al", 0.704, 0.7219, 0.797], ["Al", 0.3278, 0.4216, 0.4302], ["O", 0.0234, 0.4898, 0.3487], ["O", 0.404, 0.6091, 0.5398], ["O", 0.8716, 0.7983, 0.5772], ["Al", 0.341, 0.8227, 0.3128], ["O", 0.5258, 0.2908, 0.7686], ["O", 0.9394, 0.6201, 0.5224], ["Al", 0.4553, 0.7042, 0.6011], ["O", 0.7199, 0.0808, 0.4161], ["Al", 0.1229, 0.6709, 0.5426], ["O", 0.3996, 0.3705, 0.2706], ["O", 0.0008, 0.8291, 0.6828], ["Al", 0.2307, 0.2036, 0.6226], ["O", 0.7804, 0.3342, 0.7411], ["O", 0.6856, 0.1225, 0.8024], ["Al", 0.9383, 0.9845, 0.4739], ["Ga", 0.2954, 0.813, 0.632], ["O", 0.4241, 0.0458, 0.5273], ["O", 0.1726, 0.4119, 0.271], ["O", 0.6576, 0.7674, 0.9125], ["O", 0.2171, 0.5419, 0.7356], ["O", 0.006, 0.309, 0.7932], ["Al", 0.8372, 0.2196, 0.7701], ["Al", 0.0619, 0.7183, 0.6778], ["O", 0.2152, 0.6984, 0.2611], ["Al", 0.796, 0.009, 0.3709], ["O", 0.4045, 0.6089, 0.4261], ["Al", 0.1229, 0.1411, 0.3747], ["Al", 0.6884, 0.4247, 0.6166], ["Ga", 0.9849, 0.9463, 0.8305], ["Al", 0.0602, 0.4202, 0.482], ["O", 0.3367, 0.9881, 0.6225], ["Al", 0.7351, 0.0243, 0.5626], ["O", 0.629, 0.4499, 0.3317], ["Al", 0.8887, 0.7066, 0.4157], ["O", 0.741, 0.2855, 0.342], ["O", 0.5947, 0.6729, 0.621], ["O", 0.1094, 0.152, 0.3031], ["O", 0.1985, 0.3047, 0.5752], ["O", 0.9308, 0.334, 0.4322], ["Al", 0.6917, 0.681, 0.5631], ["Al", 0.2456, 0.3269, 0.2989], ["Al", 0.8921, 0.3178, 0.3639], ["O", 0.249, 0.0431, 0.7475], ["O", 0.1472, 0.8507, 0.5361], ["O", 0.6519, 0.4879, 0.68], ["O", 0.775, 0.3519, 0.5374], ["Al", 0.125, 0.4908, 0.7984], ["O", 0.4418, 0.016, 0.8101], ["O", 0.2994, 0.2513, 0.4588], ["O", 0.9649, 0.5889, 0.7211], ["Al", 0.6091, 0.6226, 0.6852], ["H", 0.5498, 0.8229, 0.2779], ["H", 0.426, 0.2198, 0.277], ["H", 0.1526, 0.7196, 0.2442], ["H", 0.9622, 0.2489, 0.2197], ["H", 0.5957, 0.6748, 0.9022], ["H", 0.7603, 0.7989, 0.8826], ["H", 0.4864, 0.9044, 0.8975], ["H", 0.6096, 0.8196, 0.9008]]}, "definitions": "The barrier for holes is the channel's valence edge less the insulator's, and that for electrons is the insulator's conduction edge less the channel's. By our own rule, the glass's valence edge passes over one filled level for every 20 anions, which in oxides usually puts it 0.2 to 0.7 eV under the highest, and with nitrogen can put it further. Its conduction edge passes over up to as many empty levels that are spread over fewer than ten atoms.", "run_times": ["r²SCAN and HSE06 on the channel in our DFT code, 2 runs (3 to 12 atoms): 10 to 58 s each on 16 vCPUs (AMD EPYC).", "melt, quench and vibrations of the glass with PET-MAD, 6 runs (125 atoms): 2,874 to 4,564 s each on 4 vCPUs (AMD EPYC).", "r²SCAN relaxation of the glass in our DFT code, 6 runs (125 atoms): 117 to 201 s each on 16 vCPUs (AMD EPYC).", "levels of the glass in our DFT code, once with HSE06 and twice with dielectric-dependent PBE0, 6 runs (125 atoms): 174 to 413 s each on 16 vCPUs (AMD EPYC, Intel Xeon).", "melt and quench of the film with PET-MAD, 16 runs (162 atoms): 1,390 to 3,641 s each on 4 vCPUs (AMD EPYC, Intel Xeon).", "relaxation of the sheet on the film with PET-MAD and D3, 16 runs (198 atoms): 428 to 922 s each on 4 vCPUs (AMD EPYC, Intel Xeon).", "r²SCAN+rVV10 relaxation of the stack in our DFT code, 16 runs (198 atoms): 62 to 133 s each on 16 vCPUs (AMD EPYC)."]}